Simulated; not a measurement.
{"formula": "CsAgFe2Br8", "space_group": "P-3", "property": "relaxed structure and formation energy", "method": {"name": "r²SCAN+U+rVV10 (U = 2.5 eV on Fe)", "program": "dft", "known_error": "On oxides and halides with a U in our tests, it missed measured formation enthalpies by 0.03 eV per atom and volumes by 2% on average. Its competing phases and elements may have used any of our builds. Put on one zero, their energies agreed within 0.13 meV per atom in nine of ten, but about one magnetic run in fifty ended in another state."}, "notes": ["A learned potential took the relaxation's first steps, and DFT finished it. No distortion of lower symmetry was looked for, except any that an order of spins or orbitals brings, so the crystal may be unstable against one.", "The hull is built from a list of measured and predicted phases of these elements, in the same method. Most of those were relaxed by a learned potential and then loosely by DFT, which in a few left the potential's cell as it was.", "The energies of the metals with a U, and of O₂, F₂ and Cl₂, each have a shift that is fitted to measured formation enthalpies.", "A label such as Br1 counts that element's sites, in the structure's order.", "The formation energy is relative to bcc Cs, fcc Ag, Fe's fitted energy and solid Br₂.", "Our list of phases has no other structure of this formula, so none was compared.", "Its gap is called direct or indirect in the zone of the magnetic cell, which is twice as large as the crystal's primitive cell and folds its bands.", "In our tests on five chlorides and bromides, the gap in r²SCAN with a U was up to 1.5 eV too narrow.", "r²SCAN+U+rVV10 can choose the wrong magnetic order, or give one to a crystal that really has none."], "structure": {"cell": {"a": 6.727, "c": 9.605}, "sites": [["Cs", "1a", 0, 0, 0], ["Ag", "1b", 0, 0, 0.5], ["Fe", "2d", "1/3", "2/3", 0.2532], ["Br", "2d", "1/3", "2/3", 0.0084], ["Br", "6g", -0.0054, 0.3356, 0.3262]], "relaxed_in": "r²SCAN+U+rVV10 (U = 2.5 eV on Fe)", "before_relaxation": {"source": "a calculated one from the Alexandria database", "space_group": "P-3", "cell": {"a": 6.955, "c": 10.043}, "sites": [["Cs", "1a", 0, 0, 0], ["Ag", "1b", 0, 0, 0.5], ["Fe", "2d", "1/3", "2/3", 0.2578], ["Br", "2d", "1/3", "2/3", 0.023], ["Br", "6g", 0.013, 0.3379, 0.3284]]}}, "values": {"formation_energy_eV_per_atom": -0.886, "energy_above_hull_meV_per_atom": 3, "band_gap_eV": 1.64, "gap_is_direct": false, "least_direct_gap_eV": 1.66, "density_g_per_cm3": 4.37, "volume_Å3_per_atom": 31.37, "magnetic_order": "antiferromagnetic", "kind_of_order_is_decided_in_this_method": true, "net_moment_μB_per_formula_unit": 0.0, "dimensions_of_bonding": 3, "is_polar": false, "nearest_neighbours_Å": {"Fe–Br": 2.35, "Ag–Br": 2.82, "Cs–Br": 3.87}, "neighbours": {"Cs": "12 Br (6 at 3.87 and 6 at 3.88 Å) [CsBr₁₂ cuboctahedron]", "Ag": "6 Br at 2.82 Å [AgBr₆ octahedron]", "Fe": "4 Br (1 at 2.35 and 3 at 2.36 Å) [FeBr₄ tetrahedron]", "Br1": "1 Fe at 2.35 Å and 3 Cs at 3.88 Å", "Br2": "1 Fe at 2.36 Å, 1 Ag at 2.82 Å (Fe–Br–Ag 123°) and 1 Cs at 3.87 Å"}, "lowest_mixture_of_other_formulas": [{"formula": "Cs3Fe2Br9", "space_group": "P6_3/mmc", "share_of_atoms": 0.389, "formation_energy_eV_per_atom": -1.343}, {"formula": "FeBr3", "space_group": "R-3", "share_of_atoms": 0.378, "formation_energy_eV_per_atom": -0.658, "structure_is_from": "the Materials Project"}, {"formula": "Ag5Br6", "space_group": "C2/m", "share_of_atoms": 0.183, "formation_energy_eV_per_atom": -0.418, "structure_is_from": "Alexandria"}, {"formula": "FeBr2", "space_group": "P-3m1", "share_of_atoms": 0.05, "formation_energy_eV_per_atom": -0.838, "structure_is_from": "the Materials Project"}], "energy_above_that_mixture_meV_per_atom": 3}, "notes_on_the_results": {"notes": ["Through its 6 Br, Ag shares corners with 6 Fe. Through its 4 Br, Fe shares corners with 3 Ag. That count leaves out Cs.", "Occupations of the d shells' natural orbitals, out of 1 for each spin, with U = 2.5 eV on Fe: Fe, majority 1.00 × 5 and minority 0.28, 0.27, 0.26, 0.13 × 2."]}, "run_times": {"relaxation_and_ground_state": ["The learned potential PET-OMat, first guess at the structure, which DFT may not use (12 atoms): 21 s on 4 vCPUs (Intel Xeon).", "r²SCAN+U+rVV10 single point, 5 runs (12 atoms, 24 k-points, spin-polarised): from 16 s (light settings) to 26 s on 4 vCPUs (Intel Xeon), summing to 99 s.", "r²SCAN+U+rVV10 single point, 9 runs (spin-polarised): from 9 s (24 atoms, 12 k-points, light settings) to 60 s (24 atoms, 72 k-points) on 16 vCPUs (Intel Xeon), summing to 2.9 min.", "r²SCAN+U+rVV10 relaxation (12 atoms, 24 k-points, spin-polarised, 6 steps): 17 s on 16 vCPUs (Intel Xeon).", "r²SCAN+U+rVV10 single point (12 atoms, 24 k-points, light settings): 33 s on 4 vCPUs (Intel Xeon).", "r²SCAN+U+rVV10 single point with band energies, 3 runs (24 atoms, 72 k-points, spin-polarised): from 97 s (bands at 47 k-points) to 2.2 min (bands at 83 k-points) on 16 vCPUs (Intel Xeon), summing to 5.6 min.", "Together these used 2.5 vCPU-hours."]}}